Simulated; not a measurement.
{"formula": "VZn", "space_group": "Cmme", "property": "magnetic ground state among collinear orders", "method": {"name": "r²SCAN", "program": "dft", "known_error": "On metals of V to Ni other than oxides and halides in our tests, it told rightly whether a magnet has a net moment or is an antiferromagnet in 82 of 96, made strong magnets' net moments 14% too large on average, and gave moments to 13 of 22 that have no magnetic order. Its competing phases and elements may have used any of our builds. Put on one zero, their energies agreed within 0.13 meV per atom in nine of ten, but about one magnetic run in fifty ended in another state."}, "structure": {"cell": {"a": 3.181, "b": 4.032, "c": 8.411}, "sites": [["V", "4g", 0, 0.25, 0.1203], ["Zn", "4g", 0, 0.25, 0.6266]], "relaxed_in": "r²SCAN", "starting_structure": "a calculated one from the Alexandria database"}, "values": {"magnetic_order": "none", "kind_of_order_is_decided_in_this_method": true, "net_moment_μB_per_formula_unit": 0.0}, "ground_state": {"method": "r²SCAN", "program": "dft", "energy_above_hull_meV_per_atom": 42}, "notes_on_the_results": {"notes": ["No lower state came from starting with parallel or opposed spins."]}}